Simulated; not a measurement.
{"film": "amorphous GeSe", "guest": "Ti", "method": "Plane-wave PAW DFT in our DFT code, at Γ, in fixed periodic cells with one added atom of the guest. Many starts were proposed by a learned potential, and r²SCAN found every structure here, with a cutoff of 330 eV, coarse grids and a held total spin. Energies are single points at those structures, with a free spin and the program's search for lower electronic states, in r²SCAN, r²SCAN+rVV10 and PBEsol at 570 eV, and in HSE06 and DD-PBE0 at 510 eV. (The cutoffs are smooth, and the program's warnings quote their upper ends, 10% higher.) Another method may prefer another site, spin or path than r²SCAN's. DD-PBE0 is PBE0 with 1/ε∞ of exact exchange, here 0.11. A full shell with a wide gap was tested for a magnetic state only in r²SCAN. There is no spin–orbit coupling, and no thermal or zero-point term. A cell's highest filled and lowest empty Kohn–Sham levels are given where they lie at the guest, shifted for its images, which can put them outside the gap.", "cells": "The film is modelled by 6 periodic cells, with no surface, which were chosen from 10 for a low energy and a wide gap. First a learned NEP potential quenched them from the melt at a median rate of about 0.5 K/ps under 0.3 GPa, and the learned PET-MAD-S 1.6 annealed those. r²SCAN, in an earlier build of our DFT code, then aged each by keeping whichever of over 100 local disturbances lowered it, and r²SCAN+rVV10 relaxed it to zero stress. This record uses 2 of them.", "check_against_measurements": "We found no measured energy of solution or charge level to check these against. In As₂Se₃, cells with Cu, Ag or Au are stablest at −1 at mid-gap, while tracers of all three drift as about +1 in the real glass. In HSE06, +1 lies under 0.1 eV higher (4% of the gap or less). The guest's Bader charge is nearly the same at both, so the glass holds the two further electrons. Ten ions' bonds in silica, two silicate glasses and As₂Se₃ were a mean of 3.7% from those in X-ray absorption, and mostly too long, which missed our mark of 3%. The measured ions have compensating charges nearby, which these lack, and six are in a glass of another composition.", "known_errors": "Cells scatter by a median 0.14 eV, and in 10 trials another seed's first search moved the stablest energy by a mean of 0.15 eV (each about 6% of a typical one), and at worst by 0.65 eV. In cells four times as large, 9 energies at charge +1 moved by a mean of 0.02 eV (about 1%), 16 at +2 by 0.10 eV (2%), and 10 at higher charges by 0.25 eV (5%), and at worst by 0.53 eV. About a tenth of charged sites have a potential that is centred away from the guest, and can be further off. VASP's r²SCAN, at the same structures, differed from 21 energies of solution by a mean of 0.04 eV (1.5%). A search twice as hard found a site over 0.1 eV lower for 16 of 81 charges, and ended that much higher for 3. Real films have rarer and deeper sites, and other defects, than a few small cells do, and their density may differ.", "film_alone": {"atoms_in_a_cell": {"Ge": 52, "Se": 52}, "density_g_per_cm3": 4.72, "r²SCAN_permittivity_at_Γ_as_a_median_of_three_cells": {"static": 15.19, "optical": 8.98}, "gap_at_Γ_eV": {"r²SCAN": 0.98, "r²SCAN+rVV10": 0.97, "PBEsol": 0.78, "HSE06": 1.33, "DD-PBE0": 1.3}}, "definitions": "An energy of solution is that of moving one atom from its own crystal (hcp Ti, relaxed in each semilocal method on a dense mesh), or from the vacuum, to the lowest site found in a cell. Any electrons go to or from the middle of that method's gap. A real contact sets another Fermi level, and each eV higher adds the charge × 1 eV, so a negative energy needn't mean that the metal dissolves. A charge is the whole cell's, and needn't be the guest's oxidation state. Its images are corrected by Kumagai and Oba's scheme. Charges from 0 to +4 were tried. A learned potential relaxed over 100 starts in a cell, in its voids and its bonds, and at each charge r²SCAN relaxed the lowest few and some others. The guest replaces no atom, so a slow reaction with the film could end lower. A charge has values only if r²SCAN leaves no loose electron, hole or spin in the film in at least half of the cells, though the film's own bonds may take up or give a pair of electrons. A level under 0 or over the gap lies in a band. Two of the film's atoms count as bonded up to 0.33 Å over their covalent radii's sum, unless both are Si, Ge, B or P and they share two or more N, O or C neighbours. A bond is listed as broken or made only if their distance also changes by over 0.5 Å, and a metal's contacts with metals, Si or Ge aren't listed.", "stablest_charge_at_mid-gap": {"r²SCAN": "0", "r²SCAN+rVV10": "0", "PBEsol": "0", "HSE06": "+1", "DD-PBE0": "0"}, "its_mean_energy_of_solution_eV": {"from_its_crystal": {"r²SCAN": -2.1, "r²SCAN+rVV10": -2.18, "PBEsol": -2.41}, "from_the_free_atom": {"r²SCAN": -6.74, "r²SCAN+rVV10": -7.06, "PBEsol": -8.24, "HSE06": -6.2, "DD-PBE0": -6.91}}, "references'_moments_μB": {"the_free_atom": {"r²SCAN": 4.0, "r²SCAN+rVV10": 4.0, "PBEsol": 4.0, "HSE06": 2.0, "DD-PBE0": 4.0}}, "mean_charge_levels_over_the_valence_edge_eV": {"r²SCAN": {"+4/+3": -0.02, "+3/+2": 0.19, "+2/+1": 0.21, "+1/0": 0.28}, "r²SCAN+rVV10": {"+4/+3": -0.03, "+3/+2": 0.18, "+2/+1": 0.2, "+1/0": 0.25}, "PBEsol": {"+4/+3": -0.06, "+3/0": 0.04}, "HSE06": {"+4/+3": 0.06, "+3/+1": 0.3, "+1/0": 0.7}, "DD-PBE0": {"+4/+3": 0.16, "+3/0": 0.34}}, "methods_agree_on": {"the_stablest_charge": false, "the_sign_from_its_crystal": true, "the_sign_from_the_free_atom": true}, "by_charge": {"0": {"mean_from_its_crystal_eV": {"r²SCAN": -2.1, "r²SCAN+rVV10": -2.18, "PBEsol": -2.41}, "mean_from_the_free_atom_eV": {"r²SCAN": -6.74, "r²SCAN+rVV10": -7.06, "PBEsol": -8.24, "HSE06": -6.17, "DD-PBE0": -6.91}, "r²SCAN_lowest_sites": {"cell 1": {"from_its_crystal_eV": -2.34, "film's_bonds_changed": {"broken": {"Ge–Se": 15, "Ge–Ge": 1}, "made": {"Ge–Se": 14, "Ge–Ge": 1}}, "neighbours_Å": "Se 2.41, Se 2.45, Se 2.45, Se 2.65, Se 2.67", "guest's_Bader_charge_e": 1.66, "cell's_moment_μB": 0, "atoms_within_3.6_Å_of_the_guest_xyz": "Se 0.47 -1.96 -1.33; Se 1.74 1.30 -1.13; Se -2.11 0.79 -0.97; Se -1.23 -1.87 1.42; Se 1.32 0.25 2.30; Ge 1.42 -0.37 -2.93; Ge -3.10 -1.09 0.09; Ge -0.25 3.37 0.45"}, "cell 2": {"from_its_crystal_eV": -1.85, "film's_bonds_changed": {"broken": {"Ge–Se": 7}, "made": {"Ge–Se": 7}}, "neighbours_Å": "Se 2.33, Se 2.50, Se 2.57, Ge 2.64, Se 2.64, Se 2.94", "guest's_Bader_charge_e": 1.63, "cell's_moment_μB": 0, "lowest_empty_level": {"over_the_film's_valence_edge_eV": 1.05, "share_on_the_guest": 0.48}, "atoms_within_3.6_Å_of_the_guest_xyz": "Se -0.67 2.05 0.89; Se -2.05 -1.16 0.83; Se -0.50 0.42 -2.49; Ge 2.48 0.89 0.14; Se 1.46 -0.33 2.17; Se 1.48 -2.22 -1.25; Ge -2.03 -2.78 -0.92"}}}, "+1": {"mean_from_its_crystal_eV": {"r²SCAN": -1.88, "r²SCAN+rVV10": -1.95, "PBEsol": -1.82}, "mean_from_the_free_atom_eV": {"r²SCAN": -6.53, "r²SCAN+rVV10": -6.82, "PBEsol": -7.65, "HSE06": -6.2, "DD-PBE0": -6.54}, "r²SCAN_lowest_sites": {"cell 1": {"from_its_crystal_eV": -2.18, "charge_correction_in_that_eV": 0.08, "film's_bonds_changed": {"broken": {"Ge–Se": 12, "Ge–Ge": 1}, "made": {"Ge–Se": 10, "Ge–Ge": 1}}, "neighbours_Å": "Se 2.45, Se 2.45, Se 2.52, Se 2.53, Ge 2.83", "guest's_Bader_charge_e": 1.56, "cell's_moment_μB": 1.0, "guest's_Hirshfeld_moment_μB": 0.7, "highest_filled_level": {"over_the_film's_valence_edge_eV": 0.27, "share_on_the_guest": 0.49}, "atoms_within_3.6_Å_of_the_guest_xyz": "Se 1.24 0.96 -1.88; Se -2.42 0.17 -0.39; Se 1.13 -0.44 2.21; Se 0.38 -2.37 -0.79; Ge -0.29 2.75 0.58; Ge 1.05 -1.25 -2.76"}, "cell 2": {"from_its_crystal_eV": -1.58, "charge_correction_in_that_eV": 0.05, "film's_bonds_changed": {"broken": {"Ge–Se": 3, "Ge–Ge": 2}, "made": {"Ge–Se": 3, "Ge–Ge": 1}}, "neighbours_Å": "Se 2.51, Ge 2.60, Se 2.66, Ge 2.70, Ge 2.75, Ge 2.80, Se 2.80", "guest's_Bader_charge_e": 1.42, "cell's_moment_μB": 1.0, "guest's_Hirshfeld_moment_μB": 0.86, "highest_filled_level": {"over_the_film's_valence_edge_eV": -0.01, "share_on_the_guest": 0.56}, "lowest_empty_level": {"over_the_film's_valence_edge_eV": 0.76, "share_on_the_guest": 0.38}, "atoms_within_3.6_Å_of_the_guest_xyz": "Se -0.16 1.71 -1.83; Ge -1.60 -1.48 1.42; Se 1.31 -1.96 1.23; Ge -1.88 1.73 0.88; Ge -1.67 -1.32 -1.74; Ge 2.58 -0.28 -1.04; Se 2.24 1.49 0.78"}}}, "+2": {"mean_from_its_crystal_eV": {"r²SCAN": -1.6, "r²SCAN+rVV10": -1.66, "PBEsol": -1.68}, "mean_from_the_free_atom_eV": {"r²SCAN": -6.25, "r²SCAN+rVV10": -6.54, "PBEsol": -7.51, "HSE06": -5.74, "DD-PBE0": -6.26}, "r²SCAN_lowest_sites": {"cell 1": {"from_its_crystal_eV": -2.01, "charge_correction_in_that_eV": 0.32, "film's_bonds_changed": {"broken": {"Ge–Se": 12, "Ge–Ge": 1}, "made": {"Ge–Se": 10, "Ge–Ge": 1}}, "neighbours_Å": "Se 2.40, Se 2.42, Se 2.42, Se 2.53, Ge 2.90", "guest's_Bader_charge_e": 1.64, "cell's_moment_μB": 0, "atoms_within_3.6_Å_of_the_guest_xyz": "Se 1.10 1.07 -1.84; Se 0.29 -2.30 -0.71; Se -2.40 0.25 -0.18; Se 1.12 -0.34 2.24; Ge -0.29 2.81 0.67; Ge 1.01 -1.17 -2.71"}, "cell 2": {"from_its_crystal_eV": -1.19, "charge_correction_in_that_eV": 0.26, "film's_bonds_changed": {"broken": {"Ge–Se": 3, "Ge–Ge": 2}, "made": {"Ge–Se": 3, "Ge–Ge": 1}}, "neighbours_Å": "Se 2.48, Se 2.55, Ge 2.60, Se 2.75, Ge 2.75, Ge 2.78, Ge 2.79", "guest's_Bader_charge_e": 1.53, "cell's_moment_μB": 0, "lowest_empty_level": {"over_the_film's_valence_edge_eV": 0.22, "share_on_the_guest": 0.56}, "atoms_within_3.6_Å_of_the_guest_xyz": "Se -0.17 1.67 -1.83; Se 1.30 -1.85 1.17; Ge -1.62 -1.46 1.42; Se 2.17 1.51 0.79; Ge -1.86 1.80 0.93; Ge -1.68 -1.35 -1.75; Ge 2.57 -0.25 -1.05"}}}, "+3": {"mean_from_its_crystal_eV": {"r²SCAN": -1.31, "r²SCAN+rVV10": -1.36, "PBEsol": -1.37}, "mean_from_the_free_atom_eV": {"r²SCAN": -5.95, "r²SCAN+rVV10": -6.23, "PBEsol": -7.19, "HSE06": -5.48, "DD-PBE0": -5.98}, "r²SCAN_lowest_sites": {"cell 1": {"from_its_crystal_eV": -1.26, "charge_correction_in_that_eV": 0.58, "film's_bonds_changed": {"broken": {"Ge–Se": 12, "Ge–Ge": 1}, "made": {"Ge–Se": 10, "Ge–Ge": 1}}, "neighbours_Å": "Se 2.40, Se 2.42, Se 2.42, Se 2.54, Ge 2.89", "guest's_Bader_charge_e": 1.65, "cell's_moment_μB": 1.0, "guest's_Hirshfeld_moment_μB": 0.01, "atoms_within_3.6_Å_of_the_guest_xyz": "Se 1.11 1.06 -1.85; Se -2.40 0.26 -0.18; Se 0.28 -2.30 -0.70; Se 1.08 -0.34 2.27; Ge -0.26 2.81 0.64; Ge 0.98 -1.18 -2.70"}, "cell 2": {"from_its_crystal_eV": -1.36, "charge_correction_in_that_eV": 0.58, "film's_bonds_changed": {"broken": {"Ge–Ge": 2, "Ge–Se": 5}, "made": {"Ge–Se": 5, "Ge–Ge": 1}}, "neighbours_Å": "Se 2.49, Se 2.56, Ge 2.61, Se 2.62, Se 2.64, Se 2.90", "guest's_Bader_charge_e": 1.53, "cell's_moment_μB": 1.0, "guest's_Hirshfeld_moment_μB": 0.85, "highest_filled_level": {"over_the_film's_valence_edge_eV": -0.07, "share_on_the_guest": 0.58}, "atoms_within_3.6_Å_of_the_guest_xyz": "Se -1.82 -1.63 -0.49; Se 1.81 0.13 1.81; Ge 2.30 0.56 -1.12; Se -1.56 1.31 1.65; Se -0.73 1.72 -1.87; Se 1.33 -2.15 -1.41; Ge -3.21 -0.41 1.06"}}}, "+4": {"mean_from_its_crystal_eV": {"r²SCAN": -0.8, "r²SCAN+rVV10": -0.84, "PBEsol": -0.92}, "mean_from_the_free_atom_eV": {"r²SCAN": -5.44, "r²SCAN+rVV10": -5.72, "PBEsol": -6.75, "HSE06": -4.87, "DD-PBE0": -5.48}, "r²SCAN_lowest_sites": {"cell 1": {"from_its_crystal_eV": -0.62, "charge_correction_in_that_eV": 0.94, "film's_bonds_changed": {"broken": {"Ge–Se": 13, "Ge–Ge": 1}, "made": {"Ge–Ge": 2, "Ge–Se": 11}}, "neighbours_Å": "Se 2.41, Se 2.42, Se 2.42, Se 2.53, Ge 2.87, Ge 3.07", "guest's_Bader_charge_e": 1.66, "cell's_moment_μB": 0, "atoms_within_3.6_Å_of_the_guest_xyz": "Se 0.26 -2.30 -0.69; Se 1.16 1.08 -1.83; Se -2.41 0.23 -0.16; Se 0.98 -0.40 2.30; Ge -0.28 2.77 0.68; Ge 0.95 -1.16 -2.68"}, "cell 2": {"from_its_crystal_eV": -0.97, "charge_correction_in_that_eV": 1.06, "film's_bonds_changed": {"broken": {"Ge–Ge": 2, "Ge–Se": 4}, "made": {"Ge–Se": 5, "Ge–Ge": 1}}, "neighbours_Å": "Se 2.42, Se 2.54, Se 2.55, Se 2.60, Ge 2.62, Se 2.91", "guest's_Bader_charge_e": 1.63, "cell's_moment_μB": 0, "lowest_empty_level": {"over_the_film's_valence_edge_eV": 0.18, "share_on_the_guest": 0.47}, "atoms_within_3.6_Å_of_the_guest_xyz": "Se -1.74 -1.63 -0.40; Se -0.66 1.66 -1.81; Se -1.43 1.24 1.72; Se 1.86 0.05 1.82; Ge 2.35 0.51 -1.06; Se 1.38 -2.20 -1.32; Ge -3.18 -0.42 1.12"}}}}, "doubts": ["Some of these results are doubtful; see the notes after them."], "notes_on_the_results": {"doubts": ["No lower charge than the stablest was tried.", "At charge +3 in cell 1, in r²SCAN, r²SCAN+rVV10, PBEsol, HSE06 and DD-PBE0, a hole lies in the film, or in a new bond between its anions.", "At charge +3 in cell 1, the program questions the state or energy in HSE06 and DD-PBE0 (gap_may_close).", "At charge +3 in cell 1, the program questions the state or energy in r²SCAN, r²SCAN+rVV10 and PBEsol (unconfirmed_state)."]}, "run_times": ["the guest's starting places, by geometry alone, 2 runs: 7 s each on 4 vCPUs (AMD EPYC 9755).", "relaxations with a learned potential, and not DFT, 20 runs (105 atoms): 3 to 20 s each on one shared H100.", "relaxations at each charge, in r²SCAN at the searches' cutoff, in our DFT code, 2 runs (105 atoms): 314 to 316 s each on one H100.", "relaxations at each charge, in r²SCAN at the searches' cutoff, in our DFT code, 3 runs (105 atoms): 1,581 to 4,502 s each on 4 vCPUs (AMD EPYC 9755).", "single points in r²SCAN, then r²SCAN+rVV10, then PBEsol, with the search for lower states, in our DFT code, 12 runs (104 to 105 atoms): 242 to 1,601 s each on 8 vCPUs (AMD EPYC, AMD EPYC 9755).", "single points in HSE06, then DD-PBE0, with the search for lower states, in our DFT code, 2 runs (104 atoms): 42 to 49 s each on one H200.", "single points in HSE06, then DD-PBE0, with the search for lower states, in our DFT code, 10 runs (105 atoms): 45 to 73 s each on one H100.", "relaxations of the film with the guest taken out, in r²SCAN at the searches' cutoff, in our DFT code, 2 runs (104 atoms): 1,106 to 3,365 s each on 4 vCPUs (AMD EPYC 9755).", "single points in r²SCAN, with the search for lower states, in our DFT code, 2 runs (104 atoms): 929 to 1,364 s each on 8 vCPUs (AMD EPYC 9755).", "the free atom in r²SCAN, in our DFT code (1 atoms): 245 s on 8 vCPUs (AMD EPYC).", "the free atom in r²SCAN+rVV10, in our DFT code (1 atoms): 95 s on 8 vCPUs (AMD EPYC).", "the free atom in PBEsol, in our DFT code (1 atoms): 60 s on 8 vCPUs (AMD EPYC).", "the free atom in HSE06, in our DFT code (1 atoms): 80 s on 8 vCPUs (AMD EPYC).", "the free atom in DD-PBE0, in our DFT code (1 atoms): 2,109 s on 8 vCPUs (Intel Xeon Platinum 8375C).", "the guest's own crystal, relaxed in r²SCAN, in our DFT code (2 atoms): 14 s on 8 vCPUs (AMD EPYC).", "the guest's own crystal, relaxed in r²SCAN+rVV10, in our DFT code (2 atoms): 18 s on 8 vCPUs (AMD EPYC).", "the guest's own crystal, relaxed in PBEsol, in our DFT code (2 atoms): 10 s on 8 vCPUs (AMD EPYC)."]}